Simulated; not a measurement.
{"formula": "EuTaO4", "space_group": "P2/c", "property": "Bader charges", "method": {"name": "r²SCAN, with Bader's analysis of the density", "program": "our DFT code", "known_error": "In our tests on over 100 crystals, our DFT code's and VASP's mean charges of an element differed by 0.01 e in the median, and by about 0.3 e at most, in perchlorates, where our DFT code's match a calculation with all the electrons."}, "notes": ["Sites are numbered by element in the order of the structure's list, and are given only where an element's atoms differ by 0.05 e or more.", "A Bader charge is not an oxidation state: in a salt it's usually smaller, and in an alloy it also counts how the atoms share the space.", "Our own script averages the atoms' charges, and gives any maximum of the density on a bond between two like atoms of a non-metal or metalloid to those atoms.", "The values leave out spin–orbit coupling.", "The remaining notes are on the crystal's structure and ground state.", "r²SCAN puts Eu's filled 4f levels too high, which narrows the gap of a compound of divalent Eu or closes it, and its volume can be 5% too small. It also binds trivalent Eu too weakly, by about 0.6 eV for each Eu atom beyond its usual error, in our test against measurement.", "Beside the open 4f shell of trivalent Ce, Eu or Yb, the gap in r²SCAN usually opens at the 4f levels, and was 4 to 8 times too narrow in our tests on five oxides.", "With spin–orbit coupling a gap in r²SCAN is usually too narrow, so it needn't be nearer the real one than the gap without.", "r²SCAN can choose the wrong magnetic order, or give one to a crystal that really has none."], "caution": "The crystal's structure or ground state is in some doubt; see the notes after the results.", "values": {"mean_charges_e": {"Eu": 2.17, "Ta": 2.97, "O": -1.28}, "charges_of_unlike_sites_e": {"O1": -1.25, "O2": -1.32}, "mean_basin_volumes_Å3": {"Eu": 14.3, "Ta": 9.5, "O": 13.1}}, "structure": {"cell": {"a": 5.193, "b": 5.51, "c": 5.362, "beta": 96.54}, "sites": [["Eu", "2e", 0, 0.2358, 0.25], ["Ta", "2f", 0.5, 0.6925, 0.25], ["O", "4g", 0.2563, 0.0855, 0.6035], ["O", "4g", 0.2722, 0.4391, 0.9913]], "relaxed_in": "r²SCAN", "starting_structure": "a calculated one from the Materials Project"}, "ground_state": {"method": "r²SCAN", "program": "our DFT code", "energy_above_hull_meV_per_atom": 0, "magnetic_order": "antiferromagnetic", "kind_of_order_is_decided_in_this_method": false}, "notes_on_the_results": {"notes": ["The remaining notes are on the crystal's structure and ground state.", "Its Eu has a moment of about 6 μB, which marks it as trivalent, or nearly so. The real trivalent ion has no moment in its ground state, since its orbital moment, which is left out here, cancels its spin. r²SCAN also puts its one empty majority-spin 4f level at or just above the Fermi level, which closes any real gap or makes it far too narrow.", "The magnetic order is undecided, since the lowest states are too close to rank with confidence.", "The gap depends on the order: in r²SCAN and on the same k-points, another state, with a net moment of 6.0 μB per formula unit, has a gap that is 0.19 eV narrower."]}, "run_times": {"this_property": ["Our DFT code, r²SCAN single point with Bader charges (12 atoms, 240 k-points, spin-polarised): 63 s on 16 vCPUs (AMD EPYC)."]}}